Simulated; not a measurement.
{"formula": "NbPtCuZn", "space_group": "F-43m", "property": "plasma frequency and Fermi velocity", "method": {"name": "r²SCAN", "program": "The DFT code and BoltzTraP2 26.3.1", "known_error": "In our tests on 28 metals, its plasma frequencies missed the measured ones by 13% in the median and were mostly too high, most of all in the magnets Fe and FeSn, at 1.7 and 2.6 times the measured."}, "notes": ["BoltzTraP2 interpolated the bands from 120 irreducible k-points. The sums over the Fermi surface are at 300 K, without spin–orbit coupling. The plasma frequency is Drude's, unscreened. All electrons are taken to have one mean free path λ, which isn't calculated. Correlations that make electrons heavier are left out."], "caution": "Some of these results are doubtful; see the notes after them.", "structure": {"cell": {"a": 6.177}, "sites": [["Nb", "4a", 0, 0, 0], ["Pt", "4c", 0.25, 0.25, 0.25], ["Cu", "4d", 0.75, 0.75, 0.75], ["Zn", "4b", 0.5, 0.5, 0.5]], "relaxed_in": "r²SCAN", "starting_structure": "a calculated one from the Open Quantum Materials Database"}, "values": {"plasma_frequency_eV": 1.42, "rms_fermi_velocity_1e5_m_per_s": 2.28, "resistivity_times_mean_free_path_1e-16_ohm_m2": 63.5}, "ground_state": {"method": "r²SCAN", "program": "dft", "energy_above_hull_meV_per_atom": 82, "magnetic_order": "none"}, "notes_on_the_results": {"notes": ["On their own k-mesh, these sums have 0.22 states per eV and atom at the Fermi level.", "In this method it has few carriers, whose number rests on a slight overlap of the bands, so these figures are only rough."]}, "run_times": {"this_property": ["r²SCAN single point with band energies, 3 runs (4 atoms, 9×9×9 k-mesh): from 8 s (bands at 56 k-points) to 19 s (bands at 320 k-points) on 4 vCPUs (AMD EPYC), summing to 38 s.", "BoltzTraP2, band interpolation and Boltzmann transport, 2 runs (4 atoms, 3 bands): 3 s (56 irreducible k-points) and 4 s (120 irreducible k-points) on 4 vCPUs (AMD EPYC).", "Together these used 3.0 vCPU-minutes."]}}